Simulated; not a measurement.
{"formula": "PbMnSn2Cl8", "space_group": "P-1", "property": "magnetic ground state among collinear orders", "method": {"name": "r²SCAN+U+rVV10 (U = 1.7 eV on Mn)", "program": "dft", "known_error": "On oxides and halides with a U in our tests, it told rightly whether a magnet has a net moment or is an antiferromagnet in 158 of 184, missed measured ordered moments by 0.3 μB on average, and gave an order to 10 of 11 that really have none. Its competing phases and elements may have used any of our builds. Put on one zero, their energies agreed within 0.13 meV per atom in nine of ten, but about one magnetic run in fifty ended in another state."}, "notes": ["The moments are spins alone, and a site's is that within a sphere whose radius is about 0.4 of its atom's shortest bond.", "The values with spin–orbit coupling rest on a further run, with no atom moved and the spins started along c. All the others leave it out.", "In our tests on five chlorides and bromides, the gap in r²SCAN with a U was up to 1.5 eV too narrow.", "With spin–orbit coupling a gap in r²SCAN+U+rVV10 is usually too narrow, so it needn't be nearer the real one than the gap without."], "caution": "Some of these results are doubtful; see the notes after them.", "values": {"magnetic_order": "antiferromagnetic", "kind_of_order_is_decided_in_this_method": true, "net_moment_μB_per_formula_unit": 0.0, "site_moments_μB": {"Mn": [4.49, -4.49]}, "with_spin_orbit": {"sizes_of_spin_moments_μB": {"Mn": 4.49}}, "without_it_on_the_same_k_points": {"sizes_of_spin_moments_μB": {"Mn": 4.49}}, "list_of_orders": [{"order": "the ground state's order (spins opposed in all of the Mn–Mn pairs at 5.97 Å, all at 6.66 Å and all at 8.44 Å)", "energy_meV_per_magnetic_atom": -0.7}, {"order": "spins opposed in all of the Mn–Mn pairs at 5.97 Å, none at 6.66 Å and all at 8.44 Å", "energy_meV_per_magnetic_atom": -0.7}, {"order": "spins opposed in all of the Mn–Mn pairs at 5.97 Å, none at 6.66 Å and none at 8.44 Å", "energy_meV_per_magnetic_atom": -0.6}, {"order": "spins opposed in all of the Mn–Mn pairs at 5.97 Å, all at 6.66 Å and none at 8.44 Å", "energy_meV_per_magnetic_atom": -0.6}, {"order": "parallel spins", "energy_meV_per_magnetic_atom": 0}]}, "structure": {"cell": {"a": 5.966, "b": 6.658, "c": 8.444, "alpha": 88.52, "beta": 92.37, "gamma": 89.07}, "sites": [["Pb", "1a", 0, 0, 0], ["Mn", "1b", 0, 0, 0.5], ["Sn", "2i", 0.5165, 0.48, 0.2652], ["Cl", "2i", 0.2087, 0.8161, 0.2861], ["Cl", "2i", 0.2733, 0.8978, 0.7337], ["Cl", "2i", 0.2242, 0.3137, 0.4513], ["Cl", "2i", 0.2592, 0.3585, 0.0291]], "relaxed_in": "r²SCAN+U+rVV10 (U = 1.7 eV on Mn)", "starting_structure": "a calculated one from the Alexandria database"}, "ground_state": {"method": "r²SCAN+U+rVV10", "program": "dft", "energy_above_hull_meV_per_atom": 62}, "notes_on_the_results": {"notes": ["By their coarse meshes of k-points, the list's energies can be several meV off.", "The lowest orders that were compared lie within 1 meV per magnetic atom of each other, so in this method the crystal would order only below about 10 K, if at all, unless other pairs of spins couple more strongly.", "The crystal's relaxation moved far from the starting structure.", "Spins are opposed in all of the Mn–Mn pairs at 5.97 Å and in all at 6.66 Å. The spins form alternating (1 1 −1) layers, 4.0 Å apart.", "This is the lowest state found from 12 collinear starts. The list's distances and energies, per Mn, are from rougher runs with fewer k-points, on the structure relaxed from parallel spins. With the full k-points, and relaxed only where that promised a gain, this state lies 0.7 meV per Mn below parallel spins. Relaxing this order promised next to no gain, so its structure is the one to which the parallel start relaxed. The list leaves out further states, from −0.5 up."]}}